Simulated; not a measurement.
{"formula": "Cu2CdSnTe3Se", "space_group": "Cm", "property": "relaxed structure and formation energy", "method": {"name": "r²SCAN+rVV10", "program": "dft", "known_error": "On compounds with a large volume per atom in our tests, it missed measured formation enthalpies by 0.06 eV per atom and volumes by 1.7% on average. Its competing phases and elements may have used one too. Put on one zero, their energies agreed within 0.13 meV per atom in nine of ten, but about one magnetic run in fifty ended in another state."}, "notes": ["A learned potential took the relaxation's first steps, and DFT finished it. No distortion of lower symmetry was looked for, except any that an order of spins or orbitals brings, so the crystal may be unstable against one.", "The hull is built from a list of measured and predicted phases of these elements, in the same method. Most of those were relaxed by a learned potential and then loosely by DFT, which in a few left the potential's cell as it was.", "In our tests the cohesive energies of 22 transition metals missed by 0.4 eV per atom on average, and a compound carries its elements' errors in proportion.", "A label such as Te1 counts that element's sites, in the structure's order.", "Our list of phases has no other structure of this formula, so none was compared.", "r²SCAN+rVV10 puts Cu's and Ag's filled d levels too high, so such a compound's gap is typically 0.6 to 1.1 eV too narrow, and can close.", "With spin–orbit coupling a gap in r²SCAN+rVV10 is usually too narrow, so it needn't be nearer the real one than the gap without."], "caution": "Some of these results are doubtful; see the notes after them.", "structure": {"cell": {"a": 8.645, "b": 8.661, "c": 7.406, "beta": 125.35}, "sites": [["Cu", "4b", 0, 0.2374, 0], ["Cd", "2a", 0.4826, 0, 0.478], ["Sn", "2a", 0.0055, 0, 0.483], ["Te", "2a", 0.6099, 0, 0.2022], ["Te", "4b", 0.1379, 0.2489, 0.7732], ["Se", "2a", 0.1045, 0, 0.2104]], "relaxed_in": "r²SCAN+rVV10", "before_relaxation": {"source": "a calculated one from the Open Quantum Materials Database", "space_group": "Cm", "cell": {"a": 8.781, "b": 8.781, "c": 7.498, "beta": 125.44}, "sites": [["Cu", "4b", 0, 0.2385, 0], ["Cd", "2a", 0.4809, 0, 0.4812], ["Sn", "2a", 0.0033, 0, 0.4831], ["Te", "2a", 0.608, 0, 0.2047], ["Te", "4b", 0.1387, 0.2484, 0.7755], ["Se", "2a", 0.1017, 0, 0.2092]]}}, "values": {"formation_energy_eV_per_atom": -0.283, "energy_above_hull_meV_per_atom": 25, "cohesive_energy_eV_per_atom": 3.19, "band_gap_eV": 0.11, "gap_is_direct": false, "least_direct_gap_eV": 0.14, "density_g_per_cm3": 6.02, "volume_Å3_per_atom": 28.27, "magnetic_order": "none", "formation_energy_with_spin_orbit_eV_per_atom": -0.277, "band_gap_with_spin_orbit_eV": 0.0, "states_at_fermi_level_with_spin_orbit_per_eV_per_atom": 0.008, "dimensions_of_bonding": 3, "is_polar": true, "nearest_neighbours_Å": {"Cu–Se": 2.42, "Cu–Te": 2.56, "Sn–Se": 2.61, "Cd–Se": 2.67}, "neighbours": {"Cu": "1 Se at 2.42 Å and 3 Te (2 at 2.56 and 1 at 2.58 Å) [CuSeTe₃ tetrahedron, angles 101 to 120°]", "Cd": "1 Se at 2.67 Å and 3 Te (2 at 2.81 and 1 at 2.83 Å) [CdSeTe₃ tetrahedron, angles 101 to 114°]", "Sn": "1 Se at 2.61 Å and 3 Te (2 at 2.78 and 1 at 2.79 Å) [SnSeTe₃ tetrahedron, angles 102 to 115°]", "Te1": "2 Cu at 2.58 Å, 1 Sn at 2.79 Å and 1 Cd at 2.83 Å", "Te2": "2 Cu at 2.56 Å, 1 Sn at 2.78 Å and 1 Cd at 2.81 Å", "Se": "2 Cu at 2.42 Å, 1 Sn at 2.61 Å and 1 Cd at 2.67 Å"}, "lowest_mixture_of_other_formulas": [{"formula": "Cu5Sn2Te7", "space_group": "C2", "share_of_atoms": 0.7, "formation_energy_eV_per_atom": -0.16, "structure_is_from": "the Materials Project"}, {"formula": "CdSe", "space_group": "P6_3mc", "share_of_atoms": 0.25, "formation_energy_eV_per_atom": -0.726, "structure_is_from": "the Materials Project"}, {"formula": "SnTe", "space_group": "Fm-3m", "share_of_atoms": 0.05, "formation_energy_eV_per_atom": -0.283, "structure_is_from": "the Materials Project"}], "energy_above_that_mixture_meV_per_atom": 25}, "notes_on_the_results": {"notes": ["The values with spin–orbit coupling rest on a further run, with no atom moved. All the others leave it out. The states at the Fermi level that it has with the coupling are averaged over about 0.1 eV, and the mesh of k-points doesn't resolve so few.", "With a gap as narrow as this crystal's, r²SCAN+rVV10 can put the wrong valley lowest, as it does in Ge.", "Through its 3 Te and 1 Se, Cu shares corners with 4 Cu (Cu–Se/Te–Cu 115 to 123°), 4 Cd and 4 Sn. Through its 3 Te and 1 Se, Cd shares corners with 8 Cu and 4 Sn. Through its 3 Te and 1 Se, Sn shares corners with 8 Cu and 4 Cd.", "The formation energy is relative to fcc Cu, hcp Cd, grey Sn, trigonal Te and trigonal Se.", "No moments survive from a start with parallel spins.", "The band gap is indirect, from a point near k = (0, 0.07, 0) to the zone-boundary point k = (1, 0, −0.5). The least direct gap lies at Γ. Here k is in the reciprocal axes of the conventional cell.", "With spin–orbit coupling any gap is at most 0.03 eV."]}, "run_times": {"relaxation_and_ground_state": ["The learned potential PET-MAD, first guess at the structure, which DFT may not use (8 atoms): 10 s on 4 vCPUs (Intel Xeon).", "r²SCAN+rVV10 single point, 6 runs (8 atoms): from 14 s (60 k-points, spin-polarised, light settings) to 32 s (180 k-points) on 4 vCPUs, summing to 2.1 min.", "r²SCAN+rVV10 relaxation (8 atoms, 75 k-points, 5 steps): 19 s on 4 vCPUs (AMD EPYC).", "r²SCAN+rVV10 single point with band energies, 3 runs (8 atoms, 5×5×5 k-mesh): from 24 s (bands at 9 k-points) to 40 s (bands at 194 k-points) on 4 vCPUs, summing to 89 s.", "r²SCAN+rVV10+SOC single point with band energies (8 atoms, 60 k-points, bands at 11 k-points): 69 s on 4 vCPUs (Intel Xeon).", "r²SCAN+rVV10+SOC single point with density of states (8 atoms, 75 k-points, 600-point k-mesh for the density of states): 1.8 min on 16 vCPUs (AMD EPYC).", "Together these used 50 vCPU-minutes."]}}